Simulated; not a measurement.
{"formula": "Sc2GeBr2", "space_group": "R-3m", "property": "lattice thermal conductivity", "of": {"temperature_K": 600}, "method": {"name": "the phonons' Boltzmann equation with three-phonon, four-phonon and isotope scattering but none by electrons, and wave-like tunnelling between branches, on forces from r²SCAN+rVV10", "program": "The DFT code, phono3py 4.13 and FourPhonon 1.3, with our own scripts for the force constants", "known_error": "In our test of r²SCAN+rVV10 near 300 K on 14 crystals of layers or chains, and none of molecules, it was typically a factor of 1.4 from the measured value, and mostly too high. None of those was a metal or a magnet, or held hydrogen."}, "notes": ["The crystal is taken as perfectly ordered, and any mixing of its elements on one kind of site, as in a solid solution, would usually lower the conductivity, and greatly if their masses differ widely.", "The conductivity is a mean over directions, for the perfect lattice as it is at 0 K, whether or not that survives to this temperature.", "The force constants were fitted to the forces in 114 randomly displaced supercells, without the long-range forces of Born charges, which need a gap.", "Across weak bonds the value is the least sure: in three layered crystals, other random supercells moved it by 11 to 24%, and the ratio of the best direction to the worst by up to 37%.", "The strongest bonds set the cubic forces' share, which says little of a loosely held atom.", "The carriers' medians are weighted by the heat that each mode carries, and that of the free path needn't be the product of the other two. These medians follow whichever modes still carry the heat, so more scattering can raise them.", "The carriers' speed along a direction is only its part that way, and the figures that name no direction are of the mean.", "Branches are counted from the lowest at each wavevector.", "The phonons' mesh has 2,601 wavevectors, and a listed mode's share of the heat is that of all its equivalent wavevectors together. The modes nearest Γ also stand for the longer waves that the mesh misses, so their shares, and those of the lowest frequencies, depend on the mesh.", "Tunnelling between branches is in the conductivity, and is left out of the shares of the heat and of the medians.", "The heat capacity and the diffusivity too are the vibrations' alone.", "The supercells' electrons are smeared by 0.2 eV, which weakens any anomaly that comes from the Fermi surface.", "Wavevectors q are in the reciprocal axes of the conventional cell."], "caution": "The crystal's structure or ground state is in some doubt; see the notes after the results.", "structure": {"cell": {"a": 3.855, "c": 28.653}, "sites": [["Sc", "6c", 0, 0, 0.3861], ["Ge", "3a", 0, 0, 0], ["Br", "6c", 0, 0, 0.222]], "relaxed_in": "r²SCAN+rVV10", "starting_structure": "a calculated one, made by putting other elements into a structure from the Materials Project or the Crystallography Open Database and relaxing it with the learned potential PET-OMat"}, "values": {"conductivity_W_per_m_K": 3.0, "conductivity_by_axis_W_per_m_K": {"a": 4.3, "b": 4.3, "c": 0.52}, "isotopically_pure_conductivity_W_per_m_K": 3.1, "conductivity_in_100_nm_grains_W_per_m_K": 2.5, "conductivity_by_axis_within_one_100_nm_grain_W_per_m_K": {"a": 3.5, "b": 3.5, "c": 0.38}, "frequency_below_which_heat_is_carried_in_100_nm_grains_cm-1": {"50%": 67, "90%": 144}, "percent_of_heat_by_the_lowest_three_branches_in_100_nm_grains": 78, "lattice_thermal_diffusivity_mm2_per_s": 1.8, "isochoric_heat_capacity_MJ_per_m3_K": 1.66, "heat_carriers": {"median_free_path_nm": 17, "median_speed_km_per_s": 2.3, "median_lifetime_ps": 6.6, "percent_of_heat_capacity_that_carries_half_the_heat": 2.9}, "heat_carriers_along_the_best_direction": {"median_speed_km_per_s": 1.9, "median_lifetime_ps": 6.5, "percent_of_heat_capacity_that_carries_half_the_heat": 2.0}, "heat_carriers_along_the_worst_direction": {"median_speed_km_per_s": 1.2, "median_lifetime_ps": 20, "percent_of_heat_capacity_that_carries_half_the_heat": 0.12}, "frequency_below_which_heat_is_carried_cm-1": {"50%": 59, "90%": 123}, "percent_of_heat_by_frequency_cm-1": {"0 to 25": 10, "25 to 50": 31, "50 to 75": 24, "75 to 100": 18, "100 to 125": 7, "125 to 150": 2, "150 to 175": 2, "175 to 200": 1, "200 to 225": 2, "over 225": 3}, "percent_of_heat_by_branch": {"1": 30, "2": 25, "3": 27, "4": 4, "5": 3, "6": 2, "7 to 15": 10}, "modes_that_carry_the_most_heat": [{"branch": 3, "at": "q = (1/17, 0, 0)", "equivalent_wavevectors": 6, "frequency_cm-1": 27, "speed_km_per_s": 4.5, "lifetime_ps": 26, "percent_of_heat": 3.1}, {"branch": 3, "at": "q = (1/17, 0, 1/3)", "equivalent_wavevectors": 6, "frequency_cm-1": 27, "speed_km_per_s": 4.3, "lifetime_ps": 31, "percent_of_heat": 2.6}, {"branch": 3, "at": "q = (0, 1/17, 1/3)", "equivalent_wavevectors": 6, "frequency_cm-1": 29, "speed_km_per_s": 4.3, "lifetime_ps": 19, "percent_of_heat": 1.6}, {"branch": 3, "at": "q = (1/17, 1/17, 1/3)", "equivalent_wavevectors": 12, "frequency_cm-1": 46, "speed_km_per_s": 4.1, "lifetime_ps": 9.9, "percent_of_heat": 1.2}, {"branch": 2, "at": "q = (0, 1/17, 1/3)", "equivalent_wavevectors": 6, "frequency_cm-1": 16, "speed_km_per_s": 2.5, "lifetime_ps": 39, "percent_of_heat": 1.1}, {"branch": 2, "at": "q = (1/17, 0, 0)", "equivalent_wavevectors": 6, "frequency_cm-1": 16, "speed_km_per_s": 2.7, "lifetime_ps": 26, "percent_of_heat": 1.1}, {"branch": 3, "at": "q = (1/17, 0, 2/3)", "equivalent_wavevectors": 6, "frequency_cm-1": 29, "speed_km_per_s": 3.6, "lifetime_ps": 22, "percent_of_heat": 1.0}, {"branch": 3, "at": "q = (1/17, 1/17, 2/3)", "equivalent_wavevectors": 12, "frequency_cm-1": 47, "speed_km_per_s": 3.9, "lifetime_ps": 9.2, "percent_of_heat": 0.9}], "heat_capacity_weighted_anharmonic_linewidth_percent_of_frequency": 3.0, "cubic_forces_at_classical_thermal_displacements_percent_of_harmonic": 27, "four_phonon_percent_of_heat_carrying_phonons_scattering": 11, "tunnelling_percent_of_conductivity": 6}, "ground_state": {"method": "r²SCAN+rVV10", "program": "dft", "energy_above_hull_meV_per_atom": 0, "magnetic_order": "none"}, "notes_on_the_results": {"notes": ["In r²SCAN+rVV10 the crystal has no gap, or one of under 0.1 eV. Heat that electrons carry, which is most of a good metal's, is left out, and so is their scattering of phonons. In our test, InAs, InSb and black phosphorus, whose calculated gaps are under 0.1 eV, came within 13% of their measured conductivities. Cu, TiC and θ-TaN came within 15% of the lattice's part in published calculations that have that scattering, but W was 4 times as high. Al was about 2 to 3.5 times as high as published even without it. TiN, HfN, TaC and NbC, which were checked for their high values, were 4 to 9 times as high as published lattice parts.", "The conductivity would be 14% higher without four-phonon scattering, and 4% lower in the relaxation-time approximation.", "Our own correction for the longest sound waves, which phono3py's mesh samples poorly, gives 6% of the conductivity.", "The grains' walls are taken to scatter every phonon. The conductivity in grains includes 0.18 W/(m K) of tunnelling, which was calculated again with the walls' scattering added to the modes' widths. The values by axis within one grain include tunnelling.", "Tunnelling isn't calculated again for the mean values without four-phonon scattering and with one isotope of each element, but is held at 0.18 W/(m K).", "By the fitted force constants, the lowest optical mode at Γ is 79 cm⁻¹, moving the atoms mostly perpendicular to c, with 93% of its kinetic energy on Br; and the lowest mode of the waves that double the cell, at q = (0, 0, 3/2), is 18 cm⁻¹, moving the atoms mostly perpendicular to c, with 47% of its kinetic energy on Br, 29% on Sc and 24% on Ge. Under 40 cm⁻¹ the fit can be off by tens of cm⁻¹, and can hide a weak instability. A mode can be low because its atoms are heavy, so these shares needn't show which atom is held most loosely.", "A separate calculation of its harmonic spectrum, by frozen waves, found no imaginary mode at its own wavevectors.", "The remaining notes are on the crystal's structure and ground state.", "In r²SCAN+rVV10, a gap as narrow as this crystal's is often half the real one, or less."]}, "run_times": {"this_property": ["Drawing of randomly displaced supercells: 1 s on 4 vCPUs (AMD EPYC).", "r²SCAN+rVV10 single point, 118 runs: from 9 s (25 atoms, 36 k-points) to 66 s (30 atoms, 42 k-points) on 16 vCPUs, summing to 44 min.", "phono3py and FourPhonon, phonon Boltzmann transport with three-phonon scattering and randomly sampled four-phonon processes, after a fit of force constants to given forces (5 atoms, 2,601 three-phonon q-points): 3.5 min on 16 vCPUs (AMD EPYC).", "Together these used 13 vCPU-hours."]}}